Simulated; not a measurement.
{"formula": "Cs3Er2Br9", "space_group": "R-3c", "property": "infrared spectrum", "method": {"name": "r²SCAN+rVV10, from the harmonic vibrations at Γ and the Born charges, with the response to a field in r²SCAN", "program": "our DFT code", "known_error": "In our tests of r²SCAN on 200 measured infrared and Raman lines of 41 crystals, half of the frequencies were within 1.6% and nine in ten within 7%, soft ones worst, but no intensity was compared with a measurement; none of those tests used our PAW files with 4f in the core."}, "notes": ["By symmetry, the optical modes are 6A1g + 14Eg, seen in Raman spectra alone; 7A2u + 13Eu, seen in infrared spectra alone; and 6A1u + 8A2g, seen in neither.", "Only a few kinds of bond are examined in naming a mode's motion, so it may also stretch others.", "The lines are at their harmonic, transverse frequencies. Stability away from Γ wasn't calculated. Intensities are areas, averaged over directions and for a mole of the formula as it's written. A relative one has the largest as 100, and is null where symmetry forbids the line. Brackets give the direction of the field that is absorbed. Only the main shares of the kinetic energy are given.", "The remaining notes are on the crystal's structure and ground state.", "Er is calculated as trivalent, with its 4f electrons held in the core, so their moment and levels are left out. Its PAW file is pslibrary's, regenerated with an added f projector that was set by agreement with VASP.", "The gap in r²SCAN+rVV10 is usually too narrow, but the 4f levels that are left out, above all Pr's and Tb's, can really lie inside a wide gap, and make the real one narrower still."], "caution": "The crystal's structure or ground state is in some doubt; see the notes after the results.", "values": {"infrared_active_lines": 20, "strongest_line_cm-1": 189, "its_intensity_km_per_mol": 334, "total_intensity_km_per_mol": 1013, "highest_polar_longitudinal_frequency_cm-1": 210, "lines": [{"frequency_cm-1": 26, "symmetry": "A2g", "relative_intensity": null, "raman_active": false, "kinetic_energy": "Br 94%", "motion": "turns Er₂Br₉ groups"}, {"frequency_cm-1": 30, "symmetry": "A2g", "relative_intensity": null, "raman_active": false, "kinetic_energy": "Br 50%, Er 37%", "motion": "shifts Er₂Br₉ groups"}, {"frequency_cm-1": 34, "symmetry": "Eg", "relative_intensity": null, "raman_active": true, "kinetic_energy": "Br 48%, Cs 30%, Er 22%"}, {"frequency_cm-1": 39, "symmetry": "Eg", "relative_intensity": null, "raman_active": true, "kinetic_energy": "Cs 68%, Br 25%"}, {"frequency_cm-1": 39, "symmetry": "A2u (∥ c)", "relative_intensity": 0, "raman_active": false, "kinetic_energy": "Cs 52%, Br 47%"}, {"frequency_cm-1": 39, "symmetry": "Eu (⊥ c)", "relative_intensity": 0, "raman_active": false, "kinetic_energy": "Br 46%, Cs 39%, Er 15%", "motion": "turns Er₂Br₉ groups"}, {"frequency_cm-1": 40, "symmetry": "A1g", "relative_intensity": null, "raman_active": true, "kinetic_energy": "Cs 89%"}, {"frequency_cm-1": 43, "symmetry": "Eu (⊥ c)", "relative_intensity": 2, "raman_active": false, "kinetic_energy": "Cs 90%"}, {"frequency_cm-1": 44, "symmetry": "A2g", "relative_intensity": null, "raman_active": false, "kinetic_energy": "Cs 90%"}, {"frequency_cm-1": 45, "symmetry": "Eg", "relative_intensity": null, "raman_active": true, "kinetic_energy": "Cs 91%"}, {"frequency_cm-1": 46, "symmetry": "A2u (∥ c)", "relative_intensity": 5, "raman_active": false, "kinetic_energy": "Cs 56%, Br 26%, Er 18%"}, {"frequency_cm-1": 48, "symmetry": "Eg", "relative_intensity": null, "raman_active": true, "kinetic_energy": "Br 54%, Er 23%, Cs 23%"}, {"frequency_cm-1": 49, "symmetry": "A1u", "relative_intensity": null, "raman_active": false, "kinetic_energy": "Cs 92%"}, {"frequency_cm-1": 50, "symmetry": "Eg", "relative_intensity": null, "raman_active": true, "kinetic_energy": "Br 66%, Cs 32%", "motion": "bends Er₂Br₉ groups"}, {"frequency_cm-1": 50, "symmetry": "Eu (⊥ c)", "relative_intensity": 5, "raman_active": false, "kinetic_energy": "Cs 52%, Br 44%"}, {"frequency_cm-1": 52, "symmetry": "A2g", "relative_intensity": null, "raman_active": false, "kinetic_energy": "Cs 81%, Br 18%"}, {"frequency_cm-1": 53, "symmetry": "Eu (⊥ c)", "relative_intensity": 32, "raman_active": false, "kinetic_energy": "Cs 67%, Br 29%"}, {"frequency_cm-1": 54, "symmetry": "A2u (∥ c)", "relative_intensity": 3, "raman_active": false, "kinetic_energy": "Cs 51%, Br 49%"}, {"frequency_cm-1": 57, "symmetry": "Eg", "relative_intensity": null, "raman_active": true, "kinetic_energy": "Br 54%, Cs 40%"}, {"frequency_cm-1": 57, "symmetry": "A1g", "relative_intensity": null, "raman_active": true, "kinetic_energy": "Br 91%", "motion": "bends Er₂Br₉ groups"}, {"frequency_cm-1": 59, "symmetry": "Eu (⊥ c)", "relative_intensity": 2, "raman_active": false, "kinetic_energy": "Br 87%", "motion": "bends Er₂Br₉ groups"}, {"frequency_cm-1": 60, "symmetry": "A2u (∥ c)", "relative_intensity": 0, "raman_active": false, "kinetic_energy": "Br 95%", "motion": "bends Er₂Br₉ groups"}, {"frequency_cm-1": 60, "symmetry": "Eg", "relative_intensity": null, "raman_active": true, "kinetic_energy": "Br 85%", "motion": "bends Er₂Br₉ groups"}, {"frequency_cm-1": 60, "symmetry": "A1u", "relative_intensity": null, "raman_active": false, "kinetic_energy": "Br 94%", "motion": "bends Er₂Br₉ groups"}, {"frequency_cm-1": 65, "symmetry": "A2g", "relative_intensity": null, "raman_active": false, "kinetic_energy": "Br 92%", "motion": "bends Er₂Br₉ groups"}, {"frequency_cm-1": 65, "symmetry": "A1u", "relative_intensity": null, "raman_active": false, "kinetic_energy": "Br 91%", "motion": "bends Er₂Br₉ groups"}, {"frequency_cm-1": 68, "symmetry": "Eu (⊥ c)", "relative_intensity": 0, "raman_active": false, "kinetic_energy": "Br 51%, Er 40%", "motion": "bends Er₂Br₉ groups"}, {"frequency_cm-1": 69, "symmetry": "A2u (∥ c)", "relative_intensity": 15, "raman_active": false, "kinetic_energy": "Br 79%", "motion": "bends Er₂Br₉ groups"}, {"frequency_cm-1": 72, "symmetry": "Eg", "relative_intensity": null, "raman_active": true, "kinetic_energy": "Br 68%, Er 29%", "motion": "bends Er₂Br₉ groups"}, {"frequency_cm-1": 74, "symmetry": "Eu (⊥ c)", "relative_intensity": 0, "raman_active": false, "kinetic_energy": "Br 93%", "motion": "bends Er₂Br₉ groups"}, {"frequency_cm-1": 76, "symmetry": "Eg", "relative_intensity": null, "raman_active": true, "kinetic_energy": "Br 86%", "motion": "bends Er₂Br₉ groups"}, {"frequency_cm-1": 76, "symmetry": "A1g", "relative_intensity": null, "raman_active": true, "kinetic_energy": "Br 82%, Er 16%", "motion": "bends Er₂Br₉ groups"}, {"frequency_cm-1": 78, "symmetry": "Eu (⊥ c)", "relative_intensity": 7, "raman_active": false, "kinetic_energy": "Br 92%", "motion": "bends Er₂Br₉ groups"}, {"frequency_cm-1": 85, "symmetry": "A2g", "relative_intensity": null, "raman_active": false, "kinetic_energy": "Br 89%", "motion": "bends Er₂Br₉ groups"}, {"frequency_cm-1": 93, "symmetry": "A1u", "relative_intensity": null, "raman_active": false, "kinetic_energy": "Er 56%, Br 44%", "motion": "bends Er₂Br₉ groups"}, {"frequency_cm-1": 93, "symmetry": "A1g", "relative_intensity": null, "raman_active": true, "kinetic_energy": "Br 57%, Er 43%", "motion": "bends Er₂Br₉ groups"}, {"frequency_cm-1": 95, "symmetry": "Eu (⊥ c)", "relative_intensity": 7, "raman_active": false, "kinetic_energy": "Br 86%", "motion": "bends Er₂Br₉ groups"}, {"frequency_cm-1": 95, "symmetry": "Eg", "relative_intensity": null, "raman_active": true, "kinetic_energy": "Br 87%", "motion": "bends Er₂Br₉ groups"}, {"frequency_cm-1": 118, "symmetry": "Eu (⊥ c)", "relative_intensity": 0, "raman_active": false, "kinetic_energy": "Br 98%", "motion": "stretches Er–Br antisymmetrically"}, {"frequency_cm-1": 118, "symmetry": "Eg", "relative_intensity": null, "raman_active": true, "kinetic_energy": "Br 98%", "motion": "stretches Er–Br antisymmetrically"}, {"frequency_cm-1": 136, "symmetry": "Eg", "relative_intensity": null, "raman_active": true, "kinetic_energy": "Br 97%", "motion": "stretches Er–Br"}, {"frequency_cm-1": 138, "symmetry": "Eu (⊥ c)", "relative_intensity": 9, "raman_active": false, "kinetic_energy": "Br 93%", "motion": "stretches Er–Br"}, {"frequency_cm-1": 140, "symmetry": "A2u (∥ c)", "relative_intensity": 54, "raman_active": false, "kinetic_energy": "Br 66%, Er 34%", "motion": "stretches Er–Br"}, {"frequency_cm-1": 145, "symmetry": "A2g", "relative_intensity": null, "raman_active": false, "kinetic_energy": "Br 65%, Er 34%", "motion": "stretches Er–Br"}, {"frequency_cm-1": 162, "symmetry": "A1u", "relative_intensity": null, "raman_active": false, "kinetic_energy": "Br 93%", "motion": "stretches Er–Br symmetrically"}, {"frequency_cm-1": 164, "symmetry": "A1g", "relative_intensity": null, "raman_active": true, "kinetic_energy": "Br 85%", "motion": "stretches Er–Br symmetrically"}, {"frequency_cm-1": 178, "symmetry": "A2u (∥ c)", "relative_intensity": 29, "raman_active": false, "kinetic_energy": "Br 90%", "motion": "stretches Er–Br symmetrically"}, {"frequency_cm-1": 179, "symmetry": "A2g", "relative_intensity": null, "raman_active": false, "kinetic_energy": "Br 87%", "motion": "stretches Er–Br symmetrically"}, {"frequency_cm-1": 183, "symmetry": "Eg", "relative_intensity": null, "raman_active": true, "kinetic_energy": "Br 64%, Er 36%", "motion": "stretches Er–Br antisymmetrically"}, {"frequency_cm-1": 189, "symmetry": "Eu (⊥ c)", "relative_intensity": 100, "raman_active": false, "kinetic_energy": "Br 59%, Er 41%", "motion": "stretches Er–Br antisymmetrically"}, {"frequency_cm-1": 193, "symmetry": "Eu (⊥ c)", "relative_intensity": 32, "raman_active": false, "kinetic_energy": "Br 67%, Er 33%", "motion": "stretches Er–Br antisymmetrically"}, {"frequency_cm-1": 194, "symmetry": "A1g", "relative_intensity": null, "raman_active": true, "kinetic_energy": "Br 75%, Er 25%", "motion": "stretches Er–Br symmetrically"}, {"frequency_cm-1": 197, "symmetry": "Eg", "relative_intensity": null, "raman_active": true, "kinetic_energy": "Br 60%, Er 39%", "motion": "stretches Er–Br antisymmetrically"}, {"frequency_cm-1": 199, "symmetry": "A1u", "relative_intensity": null, "raman_active": false, "kinetic_energy": "Br 70%, Er 30%", "motion": "stretches Er–Br symmetrically"}]}, "structure": {"cell": {"a": 13.442, "c": 19.081}, "sites": [["Cs", "18e", 0.3384, 0, 0.25], ["Er", "12c", 0, 0, 0.1501], ["Br", "18e", 0.8413, 0, 0.25], ["Br", "36f", 0.0058, 0.1786, 0.415]], "relaxed_in": "r²SCAN+rVV10", "starting_structure": "a measured one from the Crystallography Open Database"}, "ground_state": {"method": "r²SCAN+rVV10", "program": "our DFT code", "energy_above_hull_meV_per_atom": 0, "magnetic_order_without_4f_moments": "none"}, "notes_on_the_results": {"notes": ["The Born charges, as means over directions and each element's atoms, are 1.38 for Cs, 3.20 for Er and −1.17 for Br. A line's dipole needn't follow from the mean Born charges, since their principal values run from −1.92 to −0.70 for Br.", "The remaining notes are on the crystal's structure and ground state.", "Learned potentials relaxed some other structures of this formula and put them higher, and DFT didn't calculate them, so one may still be lower."]}, "run_times": {"this_property": ["Our DFT code, r²SCAN+rVV10 finite-difference Γ-point phonons with their ground state (28 atoms, 3×3×3 k-mesh): 21 min on 16 vCPUs (AMD EPYC).", "Our DFT code, r²SCAN DFPT permittivity and Born charges with their ground state (28 atoms, 3×3×3 k-mesh): 4.5 min on 16 vCPUs (AMD EPYC).", "Together these used 6.7 vCPU-hours."]}}